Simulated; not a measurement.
{"formula": "Ba3CoMn2O9", "space_group": "C2/m", "property": "Bader charges", "method": {"name": "r²SCAN+U (U = 2.3 eV on Co and 1.7 eV on Mn), with Bader's analysis of the density", "program": "our DFT code", "known_error": "In our tests on over 100 crystals, our DFT code's and VASP's mean charges of an element differed by 0.01 e in the median, and by about 0.3 e at most, in perchlorates, where our DFT code's match a calculation with all the electrons."}, "notes": ["Sites are numbered by element in the order of the structure's list, and are given only where an element's atoms differ by 0.05 e or more.", "A Bader charge is not an oxidation state: in a salt it's usually smaller, and in an alloy it also counts how the atoms share the space.", "Our own script averages the atoms' charges, and gives any maximum of the density on a bond between two like atoms of a non-metal or metalloid to those atoms.", "The remaining notes are on the crystal's structure and ground state.", "In our tests on oxides, the gap in r²SCAN with a U missed measured ones by 0.5 eV on average, and was about as often too wide as too narrow.", "r²SCAN+U can choose the wrong magnetic order, or give one to a crystal that really has none.", "With a U, an order of the d orbitals can distort a crystal far more than it really does."], "structure": {"cell": {"a": 9.809, "b": 5.651, "c": 7.68, "beta": 114.92}, "sites": [["Ba", "2a", 0, 0, 0], ["Ba", "4i", 0.2188, 0, 0.6539], ["Co", "2d", 0, 0.5, 0.5], ["Mn", "4i", 0.38, 0, 0.1443], ["O", "2b", 0, 0.5, 0], ["O", "4e", 0.25, 0.25, 0], ["O", "4i", 0.2937, 0, 0.3241], ["O", "8j", 0.0142, 0.2816, 0.3272]], "relaxed_in": "r²SCAN+U (U = 2.3 eV on Co and 1.7 eV on Mn)", "starting_structure": "a guess, made by putting other elements into another crystal's structure, and relaxing or resizing it with learned potentials"}, "values": {"mean_charges_e": {"Ba": 1.62, "Co": 1.6, "Mn": 1.97, "O": -1.16}, "charges_of_unlike_sites_e": {"O1": -1.25, "O2": -1.24, "O3": -1.12, "O4": -1.11}, "mean_basin_volumes_Å3": {"Ba": 21.5, "Co": 6.6, "Mn": 6.7, "O": 12.1}}, "ground_state": {"method": "r²SCAN+U", "program": "our DFT code", "energy_above_hull_meV_per_atom": 0, "magnetic_order": "antiferromagnetic"}, "notes_on_the_results": {"notes": ["The remaining notes are on the crystal's structure and ground state.", "The crystal's structure is within 0.1 Å of space group R-3m.", "The crystal's relaxation began in space group R-3m with 15 atoms in the primitive cell, and didn't keep that symmetry."]}, "run_times": {"this_property": ["Our DFT code, r²SCAN+U single point with Bader charges (30 atoms, 120 k-points, spin-polarised): 66 s on 16 vCPUs (AMD EPYC)."]}}